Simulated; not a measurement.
{"material": "amorphous Ta₀.₆Hf₀.₄O₂.₃ on monolayer MoS₂", "family": "amorphous insulators on monolayer channels", "design": {"channel": "MoS2", "host": "Ta", "guest": "Hf", "share": 0.4, "nitrogen": 0}, "what": "one cell of amorphous Ta₀.₆Hf₀.₄O₂.₃", "formula": "Hf12Ta18O69", "method": "Quenched from the melt with the learned potential PET-MAD, which also gave the vibrations, and relaxed with its cell in r²SCAN (our DFT code). The gap with vibrations is from one snapshot, so its difference from the gap at rest is noisy. A gap is at Γ. It passes over one filled level for every 20 anions, and up to as many empty ones that are spread over fewer than ten atoms. The optical permittivity is from r²SCAN in VASP.", "check_against_measurements": {"summary": "This method failed its check, against 20 barriers for holes by photoemission on MoS₂ and WS₂ of one or more layers. A change of insulator was 1.31 eV off (root mean square), where 0.5 was allowed and predicting no change gives 1.28. The values were 1.0 eV off, and the worst, one each of TiO₂ and ZnO, 2.5 eV. Three changes of channel on silica were 0.95 eV off, against 0.57. Six conduction edges by internal photoemission were from 0.4 eV too low to 1.4 eV too high. These figures are from before hydrogen was tethered to the anions in the melt. The channel's gap, which the barrier for electrons subtracts, is unchecked, as are the density, the permittivity and the bonds.", "properties": {}}, "caveats": ["By our own rule, a cell is partly crystallised if its cations' strongest Bragg peak is over half a perfect crystal's. Glassy ones have 0.15 to 0.4 of it, and some lie between.", "The hybrid's gaps of these glasses can miss those of real films by about 2 eV either way. Silica's is 9.9 eV against a measured 8.9 (Afanas'ev and Stesmans, 2000)."], "quench_ps": 14.1, "partly_crystallised": false, "density_g_cm3": 7.136, "optical_permittivity_zz": 3.797, "gap_ev": {"r2scan": 4.016, "hse06": 5.103, "dielectric_dependent_pbe0": 5.999, "dielectric_dependent_pbe0_with_vibrations": 5.753}, "cations": {"Hf": {"anions_around": 6.0, "median_bond_angstrom": 2.083}, "Ta": {"anions_around": 5.611, "median_bond_angstrom": 1.963}}, "largest_force_left_ev_angstrom": 0.044, "structure_from_learned_potential": {"lattice_angstrom": [[11.512, 0.0, 0.0], [0.0, 11.512, 0.0], [0.0, 0.0, 11.512]], "sites_fractional": [["Hf", 0.1032, 0.3608, 0.6484], ["Hf", 0.0081, 0.9977, 0.2142], ["Hf", 0.0825, 0.6537, 0.6411], ["Ta", 0.4573, 0.8714, 0.7294], ["Ta", 0.2407, 0.0905, 0.0961], ["O", 0.7602, 0.27, 0.5679], ["O", 0.2929, 0.1389, 0.4268], ["Ta", 0.606, 0.9133, 0.3848], ["O", 0.7469, 0.9906, 0.9163], ["O", 0.0568, 0.496, 0.5309], ["O", 0.8773, 0.9215, 0.1225], ["O", 0.4817, 0.4971, 0.1707], ["O", 0.5446, 0.056, 0.4424], ["Hf", 0.6833, 0.251, 0.2001], ["O", 0.8511, 0.128, 0.7714], ["O", 0.6193, 0.8765, 0.7526], ["O", 0.7186, 0.6241, 0.1793], ["O", 0.6527, 0.8077, 0.0268], ["O", 0.2917, 0.7873, 0.3567], ["O", 0.3778, 0.9133, 0.574], ["O", 0.9089, 0.0584, 0.5119], ["O", 0.3526, 0.3563, 0.369], ["Hf", 0.5077, 0.4365, 0.3309], ["O", 0.2306, 0.1013, 0.6746], ["Ta", 0.6121, 0.1915, 0.5228], ["O", 0.3979, 0.3243, 0.9], ["Ta", 0.2237, 0.258, 0.3246], ["Ta", 0.272, 0.4351, 0.8677], ["O", 0.9598, 0.8815, 0.3586], ["O", 0.5905, 0.542, 0.9592], ["O", 0.6578, 0.089, 0.6484], ["O", 0.1582, 0.4204, 0.2481], ["O", 0.3363, 0.9802, 0.1603], ["O", 0.1441, 0.5125, 0.7445], ["O", 0.2875, 0.4415, 0.0438], ["Ta", 0.8129, 0.5058, 0.2358], ["Ta", 0.8953, 0.9014, 0.511], ["O", 0.8532, 0.8987, 0.6807], ["O", 0.4617, 0.7266, 0.6449], ["O", 0.2977, 0.1185, 0.9463], ["Ta", 0.843, 0.2742, 0.7138], ["O", 0.3684, 0.8141, 0.8482], ["O", 0.6923, 0.1002, 0.1223], ["O", 0.2159, 0.7019, 0.5356], ["Ta", 0.2642, 0.0262, 0.5395], ["Ta", 0.3989, 0.3838, 0.5717], ["Ta", 0.1209, 0.7874, 0.3938], ["O", 0.0835, 0.2963, 0.4052], ["Ta", 0.7425, 0.9891, 0.754], ["O", 0.9421, 0.6242, 0.744], ["O", 0.7378, 0.8749, 0.471], ["Hf", 0.7018, 0.4164, 0.9583], ["O", 0.8875, 0.5738, 0.3645], ["O", 0.4322, 0.5364, 0.4723], ["O", 0.9714, 0.2629, 0.5934], ["O", 0.8486, 0.5167, 0.9482], ["O", 0.1514, 0.1236, 0.2521], ["Ta", 0.2205, 0.7373, 0.8953], ["Ta", 0.138, 0.5158, 0.1038], ["O", 0.786, 0.3736, 0.1176], ["O", 0.3023, 0.2421, 0.1602], ["O", 0.3773, 0.4531, 0.7126], ["O", 0.8992, 0.3693, 0.3316], ["O", 0.9613, 0.378, 0.7771], ["O", 0.6809, 0.4291, 0.3066], ["Hf", 0.4336, 0.3472, 0.0859], ["O", 0.1299, 0.8646, 0.2438], ["Ta", 0.728, 0.9458, 0.0761], ["O", 0.2069, 0.299, 0.783], ["O", 0.9806, 0.5187, 0.1692], ["O", 0.1414, 0.7697, 0.7592], ["O", 0.7251, 0.3455, 0.802], ["O", 0.2475, 0.336, 0.5581], ["O", 0.0908, 0.0388, 0.0636], ["O", 0.4569, 0.2334, 0.6341], ["O", 0.2153, 0.838, 0.0178], ["O", 0.4456, 0.7408, 0.1453], ["O", 0.3066, 0.5969, 0.8875], ["Ta", 0.0315, 0.4758, 0.3637], ["Hf", 0.8946, 0.2168, 0.4249], ["Hf", 0.3488, 0.1758, 0.7912], ["O", 0.6495, 0.9117, 0.2347], ["O", 0.5177, 0.2808, 0.2387], ["O", 0.9165, 0.125, 0.2832], ["O", 0.0968, 0.634, 0.3481], ["O", 0.9987, 0.766, 0.5343], ["O", 0.1068, 0.4298, 0.9517], ["O", 0.44, 0.0324, 0.767], ["Hf", 0.5797, 0.6623, 0.0824], ["Hf", 0.2939, 0.8071, 0.1744], ["O", 0.08, 0.6398, 0.9586], ["Hf", 0.3865, 0.7061, 0.4955], ["O", 0.5953, 0.299, 0.0348], ["Ta", 0.9841, 0.5301, 0.8677], ["O", 0.5527, 0.3448, 0.4863], ["O", 0.1397, 0.9399, 0.4918], ["O", 0.2182, 0.6438, 0.1454], ["O", 0.5175, 0.7845, 0.4028], ["O", 0.7111, 0.1933, 0.378]]}, "structure_after_r2scan": {"lattice_angstrom": [[11.672, 0.028, 0.055], [0.028, 11.239, -0.144], [0.055, -0.144, 11.538]], "sites_fractional": [["Hf", 0.1105, 0.3591, 0.6315], ["Hf", 0.0049, 0.9924, 0.2141], ["Hf", 0.0895, 0.6607, 0.6475], ["Ta", 0.4539, 0.8656, 0.7323], ["Ta", 0.2312, 0.07, 0.0854], ["O", 0.7526, 0.2708, 0.5739], ["O", 0.306, 0.1524, 0.4149], ["Ta", 0.6029, 0.9103, 0.3829], ["O", 0.7633, 0.9774, 0.9176], ["O", 0.0551, 0.5036, 0.5363], ["O", 0.8784, 0.904, 0.1286], ["O", 0.4946, 0.5002, 0.1727], ["O", 0.5331, 0.0499, 0.4559], ["Hf", 0.6786, 0.2501, 0.1959], ["O", 0.8558, 0.1196, 0.7636], ["O", 0.6118, 0.8781, 0.7657], ["O", 0.7187, 0.6219, 0.1884], ["O", 0.6545, 0.8005, 0.03], ["O", 0.2922, 0.7855, 0.3549], ["O", 0.3772, 0.9006, 0.5701], ["O", 0.8961, 0.0514, 0.517], ["O", 0.3455, 0.3755, 0.3151], ["Hf", 0.5071, 0.4347, 0.3332], ["O", 0.2344, 0.118, 0.6534], ["Ta", 0.605, 0.1869, 0.5346], ["O", 0.3904, 0.3162, 0.9094], ["Ta", 0.2274, 0.2592, 0.3105], ["Ta", 0.2725, 0.4397, 0.8736], ["O", 0.9627, 0.8738, 0.3622], ["O", 0.5989, 0.5429, 0.9561], ["O", 0.6572, 0.083, 0.654], ["O", 0.1409, 0.4129, 0.2369], ["O", 0.3376, 0.9845, 0.1722], ["O", 0.148, 0.5148, 0.7421], ["O", 0.2853, 0.4458, 0.0504], ["Ta", 0.8138, 0.5032, 0.241], ["Ta", 0.8863, 0.8917, 0.5099], ["O", 0.8418, 0.8806, 0.6771], ["O", 0.4641, 0.7182, 0.646], ["O", 0.2821, 0.1012, 0.9341], ["Ta", 0.85, 0.2699, 0.7102], ["O", 0.3613, 0.8186, 0.8504], ["O", 0.6996, 0.0977, 0.1153], ["O", 0.2177, 0.7026, 0.5349], ["Ta", 0.2829, 0.0333, 0.5261], ["Ta", 0.4182, 0.4038, 0.5973], ["Ta", 0.1223, 0.7905, 0.3959], ["O", 0.1136, 0.3177, 0.4224], ["Ta", 0.7429, 0.9809, 0.7579], ["O", 0.9455, 0.6299, 0.742], ["O", 0.7331, 0.8634, 0.4627], ["Hf", 0.7062, 0.4126, 0.9607], ["O", 0.8855, 0.5687, 0.3739], ["O", 0.4365, 0.5364, 0.479], ["O", 0.9689, 0.264, 0.5806], ["O", 0.852, 0.5132, 0.9427], ["O", 0.1465, 0.1223, 0.2479], ["Ta", 0.2101, 0.7502, 0.9078], ["Ta", 0.1295, 0.5192, 0.1039], ["O", 0.7881, 0.3703, 0.1175], ["O", 0.2964, 0.2274, 0.1412], ["O", 0.3923, 0.4681, 0.7422], ["O", 0.9096, 0.3582, 0.3358], ["O", 0.9712, 0.3756, 0.7676], ["O", 0.6832, 0.4194, 0.3084], ["Hf", 0.427, 0.3442, 0.0937], ["O", 0.1306, 0.8654, 0.2456], ["Ta", 0.7348, 0.9367, 0.077], ["O", 0.2113, 0.3059, 0.7767], ["O", 0.9729, 0.5247, 0.1678], ["O", 0.1439, 0.7816, 0.7673], ["O", 0.7349, 0.3384, 0.8058], ["O", 0.2741, 0.3651, 0.5614], ["O", 0.0741, 0.0411, 0.0626], ["O", 0.4692, 0.2439, 0.6497], ["O", 0.2189, 0.8687, 0.0242], ["O", 0.4407, 0.7394, 0.1305], ["O", 0.2939, 0.6069, 0.8996], ["Ta", 0.0327, 0.4735, 0.3688], ["Hf", 0.8723, 0.2099, 0.4278], ["Hf", 0.341, 0.1755, 0.7932], ["O", 0.6465, 0.9179, 0.2342], ["O", 0.5161, 0.2731, 0.2397], ["O", 0.9086, 0.1156, 0.2892], ["O", 0.0971, 0.6321, 0.3469], ["O", 0.0096, 0.7762, 0.5401], ["O", 0.1079, 0.436, 0.9512], ["O", 0.4306, 0.033, 0.7489], ["Hf", 0.5799, 0.654, 0.0886], ["Hf", 0.2981, 0.811, 0.1794], ["O", 0.0701, 0.6524, 0.955], ["Hf", 0.386, 0.7135, 0.4962], ["O", 0.5921, 0.3011, 0.0385], ["Ta", 0.9848, 0.5321, 0.8617], ["O", 0.5438, 0.3397, 0.4835], ["O", 0.1568, 0.9527, 0.4798], ["O", 0.2068, 0.6563, 0.134], ["O", 0.5152, 0.7777, 0.3917], ["O", 0.7012, 0.1819, 0.3839]]}, "run_times": ["r²SCAN and HSE06 on the channel in our DFT code, 2 runs (3 to 12 atoms): 8 to 30 s each on 16 vCPUs (AMD EPYC, Intel Xeon).", "melt, quench and vibrations of the glass with PET-MAD, 6 runs (99 atoms): 2,014 to 2,420 s each on 4 vCPUs (AMD EPYC).", "r²SCAN relaxation of the glass in our DFT code, 6 runs (99 atoms): 110 to 450 s each on 16 vCPUs (AMD EPYC, Intel Xeon).", "levels of the glass in our DFT code, once with HSE06 and twice with dielectric-dependent PBE0, 6 runs (99 atoms): 310 to 580 s each on 16 vCPUs (AMD EPYC, Intel Xeon).", "melt and quench of the film with PET-MAD, 16 runs (121 atoms): 1,759 to 2,041 s each on 4 vCPUs (AMD EPYC).", "relaxation of the sheet on the film with PET-MAD and D3, 16 runs (157 atoms): 407 to 778 s each on 4 vCPUs (AMD EPYC, Intel Xeon).", "r²SCAN+rVV10 relaxation of the stack in our DFT code, 16 runs (157 atoms): 81 to 252 s each on 16 vCPUs (AMD EPYC, Intel Xeon)."]}